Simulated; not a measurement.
{"formula": "Ca2Zn4In3Ga", "space_group": "P-4m2", "property": "electric field gradients and quadrupole couplings", "method": {"name": "r²SCAN", "program": "dft", "known_error": "In our tests on 74 crystals, 83 quadrupole couplings of various elements lay typically 10% from the measured ones, and within 25% four times in five, though small ones can be far off."}, "notes": ["The gradients are for atoms at rest. Vzz is the tensor's principal value of largest size. A coupling is the size of eQVzz/h, for the isotope's tabulated quadrupole moment Q (Stone, IAEA, INDC(NDS)-0833, 2021). A site's number counts its element's sites in the structure's order.", "Spin–orbit coupling is left out, which can move the gradients at and beside In. In our tests it moved some heavy elements' by next to nothing, and Bi's in Bi₂Se₃ by over half."], "structure": {"cell": {"a": 4.301, "c": 11.692}, "sites": [["Ca", "2g", 0, 0.5, 0.2575], ["Zn", "1a", 0, 0, 0], ["Zn", "1b", 0.5, 0.5, 0], ["Zn", "2g", 0, 0.5, 0.6372], ["In", "1c", 0.5, 0.5, 0.5], ["In", "2g", 0, 0.5, 0.8602], ["Ga", "1d", 0, 0, 0.5]], "relaxed_in": "r²SCAN", "starting_structure": "a calculated one from the Alexandria database"}, "values": {"sites": {"Ca": {"Vzz_1e21_V_per_m2": 1.18, "asymmetry": 0.09, "isotope": "43Ca", "quadrupole_coupling_size_MHz": 1.16, "highest_NQR_line_MHz": 0.248}, "Zn1": {"Vzz_1e21_V_per_m2": -1.86, "asymmetry": 0.0, "isotope": "67Zn", "quadrupole_coupling_size_MHz": 5.48, "highest_NQR_line_MHz": 1.64}, "Zn2": {"Vzz_1e21_V_per_m2": -1.89, "asymmetry": 0.0, "isotope": "67Zn", "quadrupole_coupling_size_MHz": 5.58, "highest_NQR_line_MHz": 1.67}, "Zn3": {"Vzz_1e21_V_per_m2": -2.08, "asymmetry": 0.31, "isotope": "67Zn", "quadrupole_coupling_size_MHz": 6.13, "highest_NQR_line_MHz": 1.81}, "In1": {"Vzz_1e21_V_per_m2": -9.19, "asymmetry": 0.0, "isotope": "115In", "quadrupole_coupling_size_MHz": 172, "highest_NQR_line_MHz": 28.6}, "In2": {"Vzz_1e21_V_per_m2": -5.77, "asymmetry": 0.0, "isotope": "115In", "quadrupole_coupling_size_MHz": 108, "highest_NQR_line_MHz": 18.0}, "Ga": {"Vzz_1e21_V_per_m2": -4.3, "asymmetry": 0.0, "Vzz_axis": "along c", "isotope": "69Ga", "quadrupole_coupling_size_MHz": 17.8, "highest_NQR_line_MHz": 8.89}}}, "ground_state": {"method": "r²SCAN", "program": "dft", "energy_above_hull_meV_per_atom": 83, "magnetic_order": "none"}, "notes_on_the_results": {"notes": ["By Löwdin's projections, Ga's p orbital along the axis of Vzz holds 1.07 electrons, and the two across it 0.80 each on average. These counts move charge from anions to cations, so they compare only between sites with like neighbours, and to about 0.03 electron. In our tests such counts followed large changes of a gradient, but not always those of about 10%.", "At Ca, Zn1, Zn2, Zn3, In1 and In2, a coarser mesh of k-points may change the gradient by up to a quarter, or by 0.04 × 10²¹ V/m² where it is small."]}, "run_times": {"this_property": ["r²SCAN single point with electric field gradients (10 atoms, 1,960 k-points): 31 s on 16 vCPUs (AMD EPYC).", "r²SCAN single point with electric field gradients (10 atoms, 864 k-points): 46 s on 4 vCPUs (AMD EPYC).", "r²SCAN single point (10 atoms, 384 k-points): 33 s on 4 vCPUs (AMD EPYC).", "Together these used 14 vCPU-minutes."]}}